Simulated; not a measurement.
{"formula": "C2H6O2", "space_group": "P2_12_12_1", "property": "doping limits", "method": {"name": "r²SCAN+rVV10 supercells of the charged native defects, at one k-point, corrected for their size, and set against HSE06's band edges", "program": "VASP 6.6.1, with our DFT code for the band edges and the permittivity, and pydefect 0.10.1 for the correction", "known_error": "Where two crystals' limits differed by 0.75 eV or more, the one with the lower value had reached the higher measured carrier density in 26 of 26 p-type pairs, mostly against three oxides, and 36 of 47 n-type ones, and in wide gaps the limits can be too hopeful by 0.7 eV or more."}, "notes": ["A limit is the Fermi level at which the first of these native defects costs nothing, and says nothing of whether a dopant dissolves or is shallow.", "The remaining notes are on the crystal's structure and ground state.", "In a crystal of molecules, the gap in r²SCAN+rVV10 was typically 35 to 45% narrower than by G₀W₀ in our tests."], "caution": "Some of these results are doubtful; see the notes after them.", "structure": {"cell": {"a": 4.803, "b": 6.724, "c": 9.124}, "sites": [["C", "4a", 0.0257, -0.0099, 0.3712], ["C", "4a", 0.1009, 0.9786, 0.5315], ["H", "4a", 0.0122, 0.8437, 0.5798], ["H", "4a", 0.0934, 0.6014, 0.8026], ["H", "4a", 0.1069, 0.8591, 0.3144], ["H", "4a", 0.122, 0.1219, 0.3224], ["H", "4a", 0.1612, 0.3726, 0.6228], ["H", "4a", 0.1717, 0.0289, 0.0421], ["O", "4a", 0.0054, 0.649, 0.894], ["O", "4a", 0.2318, 0.5056, 0.6502]], "relaxed_in": "r²SCAN+rVV10", "starting_structure": "a measured one from the Crystallography Open Database"}, "values": {"host_band_gap_eV": 7.44, "p_type_limit_above_valence_band_eV": null, "n_type_limit_below_conduction_band_eV": null, "growth_for_these_limits": "the only one that competing phases leave"}, "ground_state": {"method": "r²SCAN+rVV10", "program": "our DFT code", "energy_above_hull_meV_per_atom": 157, "magnetic_order": "none"}, "notes_on_the_results": {"notes": ["The limits are from vacancies of C, H and O; interstitial C, H and O; the antisites C on H, C on O, H on C, H on O, O on C and O on H. Of the sites of H, only three were calculated. Net charges are in brackets, with any spin. The elements' usual charges are no guide here, so each is taken with its electrons paired at growing charges of both signs, up to one that is too great for it, and beyond 4 only as far as its ions' full charges lead. Unpaired electrons are tried where one of those states has a level for them. A listed state needn't be the defect's stable one anywhere in the gap, and at a high charge may include carriers that the host traps beside it. A defect that rebuilds its bonds in a way that wasn't calculated may cost less, which would make a limit too hopeful. The supercell has 160 atoms, and its images lie 11.3 Å apart. There, at one mean-value k-point, away from Γ, VASP relaxed 229 defect structures with PBEsol, and then, with r²SCAN+rVV10, each defect's best at each charge that it held. A relaxation stops, often at its first step in the second functional, once it is predicted to gain under 4 meV more in the first or 8 meV in the second, and that gain is counted. One that runs out of steps may have up to 50 meV left. The size correction (after Kumagai and Oba) uses a static permittivity of 2.9 to 3.4 by axis.", "Aligned by the mean electrostatic potential, HSE06's valence-band top lies 0.82 eV below r²SCAN+rVV10's, and its conduction-band bottom 0.51 eV above r²SCAN+rVV10's, whose gap is 6.11 eV with the supercell's settings. HSE06 can make a gap this wide too narrow, and both limits too hopeful. In our tests the limits were up to 0.7 eV too hopeful in main-group oxides and nitrides, and the gaps fell shortest in salts, while those of titanates and a tantalate were about right. The chemical potentials are bounded by the crystal's competing phases, calculated in our DFT code with r²SCAN+rVV10 at 0 K, and by H₂ and O₂ at 1000 K and 1 bar, with free energies from CODATA and the NIST-JANAF tables. Any lower form of its own formula is ignored. These energies put the crystal 157 meV per atom above its competing phases of other formulas, so it is taken as level with them, which narrows the chemical potentials' range or fixes them. No growth is in equilibrium with so unstable a crystal. Its own atoms' chemical potentials are on average 0.16 eV higher than those that are used, and one element's may be many times that, which could shift a limit either way.", "p-type limit: not settled, since the atoms didn't settle around one form of H on C (+), which might pin first. The structures that did settle put it at 2.81 eV or more, counted from the valence-band top into the gap. With the Fermi level at that value, H on O (+) costs nothing. This is with chemical potentials, counted from the elements at 0 K, of 0.00 eV for C, −0.32 eV for H and −2.56 eV for O, in equilibrium with elemental C, solid CH₄ from the Materials Project and solid H₂O from the Materials Project. By these energies the crystal can't form from H₂ and O₂ at 1000 K and 1 bar (−0.71 eV for H and −1.10 eV for O).", "In that growth, with the Fermi level at the valence-band top, the formation energies, in the order in which the donors would pin it, are −2.81 eV for H on O (+), −2.30 eV for H on C (+), −2.05 eV for interstitial H (+), −1.74 eV for the H vacancy (+), −3.33 eV for the O vacancy (2+), −1.09 eV for the O vacancy (+, spin 1/2), −2.47 eV for the C vacancy (3+, spin 1/2), −0.70 eV for O on H (2+, spin 1/2), −0.50 eV for interstitial C (2+), −0.31 eV for C on H (2+, spin 1/2), −0.06 eV for C on O (2+), 0.69 eV for C on O (+, spin 1/2), 0.83 eV for C on H (+), 0.91 eV for interstitial C (+, spin 1/2), 3.50 eV for interstitial O (2+), 2.69 eV for interstitial O (+, spin 1/2) and 3.91 eV for O on H (+). Where a defect costs more at a greater charge, by these energies it never takes that charge with the Fermi level in the gap. For the C vacancy (2+), a lower form of interstitial C (2+), interstitial C (4+), a lower form of interstitial O (2+), C on H (3+), a lower form of C on O (2+), O on C (2+) and a lower form of O on H (+) there is only a rough estimate from PBEsol, by which each would pin the Fermi level later. H on O (+) has 1 C at 1.10 Å, where O had 1 H at 0.99 Å (of which 1 H is now 2.42 Å away), and lies 0.5 Å off the site, and 2 H atoms have moved 0.9 to 1.1 Å off their sites.", "n-type limit: not settled, since the atoms didn't settle around one form of C on O (2−), which might pin first. The structures that did settle put it at 2.93 eV or more, counted from the conduction-band bottom into the gap. With the Fermi level at that value, interstitial H (−) costs nothing. This is in the same growth.", "In that growth, with the Fermi level at the conduction-band bottom, the formation energies, in the order in which the acceptors would pin it, are −2.93 eV for interstitial H (−), −2.61 eV for the H vacancy (−), −2.53 eV for H on C (−), −2.51 eV for H on O (−), −1.63 eV for O on H (−), −2.71 eV for interstitial O (2−), −1.33 eV for C on O (−, spin 1/2), −1.95 eV for C on O (2−), −1.78 eV for interstitial C (2−), −0.67 eV for interstitial C (−, spin 1/2), −0.51 eV for the O vacancy (−, spin 1/2), −0.06 eV for interstitial O (−, spin 1/2) and 1.43 eV for the O vacancy (2−). Where a defect costs more at a greater charge, by these energies it never takes that charge with the Fermi level in the gap. For the C vacancy (2−), the O vacancy (4−), a lower form of interstitial C (2−), interstitial C (4−), C on H (−), C on H (3−), C on H (2−), H on C (3−), O on C (2−), O on C (4−) and O on H (3−) there is only a rough estimate from PBEsol, by which each would pin the Fermi level later. Interstitial H (−) has 1 C at 1.10 Å, and one H atom has moved 1.2 Å away from it.", "The C vacancy (4+), the H vacancy (3+), the H vacancy (2+), the O vacancy (4+), the O vacancy (3+), interstitial H (3+), interstitial H (2+), interstitial O (4+), interstitial O (3+), C on O (4+), C on O (3+), H on C (3+), H on C (2+), H on O (3+), H on O (2+), O on C (4+), O on C (3+) and O on H (3+) are left out, since each doesn't hold that charge here, and takes electrons from the valence band or from distant atoms. The C vacancy (4−), the C vacancy (3−), the H vacancy (3−), the H vacancy (2−), interstitial H (3−), interstitial H (2−), interstitial O (4−), interstitial O (3−), C on O (4−), C on O (3−), H on O (3−), H on O (2−) and O on C (6−) are left out, since each doesn't hold that charge here, and gives electrons to the conduction band or to distant atoms. Whether a defect holds a charge was tested only in PBEsol or r²SCAN, so a state that is left out might be held with the Fermi level between r²SCAN's band edge and HSE06's. A hole or an electron in a wide orbital that is made of a band's own states is taken to move with that band's edge from r²SCAN to HSE06. The formation energies above include that change, which is 1.01 eV for the O vacancy (2−).", "The remaining notes are on the crystal's structure and ground state.", "Its volume ends 8% smaller than in the measured structure from which it began. The calculation leaves out thermal and zero-point expansion."]}, "run_times": {"this_property": ["Our DFT code, r²SCAN single point (40 atoms, 36 k-points): 8 s on 4 vCPUs (Intel Xeon).", "Our DFT code, r²SCAN single point (40 atoms, 120 k-points): 8 s on 16 vCPUs (AMD EPYC).", "Our DFT code, r²SCAN single point with band energies, 2 runs (40 atoms): 10 s (90 k-points, bands at 4 k-points) and 13 s (36 k-points, bands at 69 k-points) on 16 vCPUs.", "Our DFT code, r²SCAN single point with band energies (40 atoms, 36 k-points, bands at 10 k-points): 17 s on 4 vCPUs (Intel Xeon).", "Our DFT code, HSE06 single point with band energies (40 atoms, 16 k-points, bands at 1 k-point): 62 s on 16 vCPUs (Intel Xeon).", "Our DFT code, r²SCAN DFPT Γ-point phonons, permittivity and Born charges with their ground state (40 atoms, 36 k-points, further k-points of its own for the field's response): 67 s on 16 vCPUs (Intel Xeon).", "pydefect, finite-size charge corrections, 261 runs: 1 to 5 s each on 4 vCPUs, summing to 11 min.", "Our DFT code, r²SCAN DFPT permittivity and Born charges with their ground state (40 atoms, 36 k-points, further k-points of its own for the field's response): 14 s on 16 vCPUs (Intel Xeon).", "Our DFT code, RPA@r²SCAN dielectric matrix at one q-point with its ground state (40 atoms, 2 k-points, 1,229 empty bands, 150 eV screening cutoff): 15 s on 16 vCPUs (AMD EPYC).", "Our DFT code, DD-RSH-CAM single point (40 atoms, 16 k-points): 57 s on 16 vCPUs (Intel Xeon).", "Our DFT code, DD-RSH-CAM's screened stand-in single point with band energies (40 atoms, 16 k-points, bands at 1 k-point): 92 s on 16 vCPUs (Intel Xeon).", "Its runs, timed or not, include those on the perfect crystal, and any on an element, but not those behind its hull of competing phases."]}}